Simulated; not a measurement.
{"what": "The least recoil energy that knocks N off a surface, as in sputtering and in the ion step of plasma atomic layer etching", "surface": "bare VN(100)", "kick": "It's given to the N atom, along the outward normal.", "series": "Other records change the material, its ending, the modifier, its coverage, the kicked atoms or the angle.", "method": "Born–Oppenheimer molecular dynamics in plane-wave PAW DFT, with r²SCAN in VASP, a cutoff of 400 eV and no dipole correction. It has a shifted 2×2 mesh, Gaussian smearing of 0.2 eV, whose free energy it follows, and the PAW files N and V_pv.", "search": "The kicked atoms are given one common velocity, and the rest start still, at 0 K. Velocity Verlet moves them on VASP's forces, with no thermostat and a time step that keeps each move under about 0.1 Å. As bonds stretch, the electrons are solved again from spin-polarised starts, and a lower state is taken. A trial near the threshold then goes back to about where that state became the lower. The energy that it still gains is added to the outward motion of the kicked atoms and their ligands. A trial ends once the leading atom has turned back, or has come clear, with whatever it carries, by 2.5 Å more than the covalent radii's sum and at least 4 Å, or by 0.8 Å less once it's over the whole slab and pulled by under 0.2 eV/Å. One that does neither in 1.6 ps or 700 steps, or that nears the slab's next image, counts as not leaving. One that is clear counts as leaving if it has energy to spare. That is its kinetic energy along the normal, less the binding that remains and the numerical drift of the total energy, of which a hot molecule, or one with atoms that weren't kicked, is charged only its rise's share. The binding comes from the slab and the fragment calculated apart, each neutral and as it stands. Kicks are tried until one that takes it off and one that doesn't lie within 6%. That assumes that a stronger kick never does less, which can fail where the atom runs into others or can take them with it. Where that seemed likely, a weaker kick was tried too.", "limits": "This is one site and one direction, and counts only the first flight. What leaves is taken to be neutral, and the electrons stay in their lowest state that was found. Their total spin is free to change, which a real flight may be too quick for, and would then cost more. There are no vibrations, which would spread the threshold, and no spin–orbit coupling, which would lower it for a heavy open-shell atom. It isn't the ion energy at which sputtering begins, since an ion passes on only part of its energy, and that has to be turned outwards.", "check_against_measurements": "Three thresholds in r²SCAN were checked against electron-beam damage. A threshold's largest part is the energy to free an atom, which was checked by 24 elements' cohesive energies, without zero-point or spin–orbit terms. In r²SCAN those are a mean of 0.36 eV (6%) off, and the differences between elements 0.51 eV (25%), of which 94% have the right sign. The three thresholds meet the marks that were set beforehand, and those differences miss theirs, of 20%. Neither check has a surface of this sort, so it's unchecked.", "slab": "V₃₂N₃₂, over 67 Å². The slab was cut from the bulk crystal, with 4 atomic layers. The lowest 2 are held at the bulk's places. Its lattice is r²SCAN+rVV10's, from our DFT code. Its free atoms were relaxed in r²SCAN in VASP, to a largest force of 0.03 eV/Å.", "threshold_in_r²SCAN": {"eV": 7.88, "between_eV": [7.666, 8.088], "found": "as the middle of those two kicks, to within 2.7%", "the_N_leaves_just_above_it_as": "N", "ratio_to_the_frozen_removal_energy": 1.1}, "doubts": ["Some of these results are doubtful; see the notes after them."], "the_kicked_atoms": {"about": "In r²SCAN, before the kick. Bonds are judged by distance, up to 1.25 times the covalent radii's sum, but none is counted between a compound's cations, and only one for an H on a non-metal. Bader's charges scatter by about 0.1 e between like atoms.", "kicked_mass_Da": 14.0, "depth_of_the_N_under_the_highest_atom_Å": 0.09, "bonds_to_the_rest_Å": {"N–V": [2.03, 2.04, 2.07, 2.1, 2.1]}, "Bader_charges_e": {"the_kicked_N": -1.59, "mean_of_the_atoms_that_hold_it": {"V": 1.62}}, "the_slab's_moment_μB": 4.13}, "frozen_removal_energy": {"about": "The energy to take the kicked atoms far away with every atom frozen, theirs and the slab's, as single points on the r²SCAN structure. The slab and the free atoms are each neutral, and each the lowest that a few starting spins led to. The other methods start from r²SCAN's electronic states, and only rVV10 has long-range dispersion. Nothing relaxes, so it's more than a desorption energy.", "eV": {"r²SCAN": 7.15, "r²SCAN+rVV10": 7.32, "PBEsol": 7.8, "RPBE": 6.67}, "the_methods": "agree that it costs energy", "spread_eV": 1.13, "spread_%_of_r²SCAN's": 15.9, "moments_in_r²SCAN_μB": {"free N": 3, "the slab that is left": 4.09}, "note": "The slab that is left has 2.0 μB in PBEsol and 3.9 μB in RPBE."}, "trials_in_r²SCAN": [{"kick_eV": 7.666, "outcome": "the N turned back", "after_fs": 179, "steps_calculated": 77, "highest_rise_Å": 3.3, "drift_of_the_total_energy_%_of_the_kick": 2.3}, {"kick_eV": 8.088, "outcome": "N leaves", "after_fs": 70, "steps_calculated": 40, "highest_rise_Å": 3.42, "kinetic_energy_along_the_normal_eV": 0.45, "binding_that_remains_eV": 0.14, "spare_eV": 0.21, "drift_of_the_total_energy_%_of_the_kick": 1.1}, {"kick_eV": 10.37, "outcome": "N leaves", "after_fs": 41, "steps_calculated": 38, "highest_rise_Å": 3.39, "kinetic_energy_along_the_normal_eV": 3.03, "binding_that_remains_eV": 0.15, "spare_eV": 2.74, "drift_of_the_total_energy_%_of_the_kick": 1.3}], "the_slowest_flight_that_left": {"about": "In r²SCAN, after the kick of 8.088 eV. The rise, the kinetic energy and the pull are along the normal, for the centre of mass of the kicked atoms with any ligands that hung on them, less any that have broken away. Their moment is that within the PAW spheres, which hold only part of it.", "columns": ["fs", "rise_Å", "kinetic_energy_eV", "the_cell's_potential_energy_eV", "pull_back_eV_per_Å", "moment_μB"], "rows": [[5.2, 0.54, 7.2, 0.9, 2.92, 0.01], [10.95, 1.07, 5.23, 2.83, 4.37, 0.12], [16.74, 1.51, 3.25, 4.68, 4.2, 0.7], [26.14, 2.03, 1.57, 6.28, 2.33, 1.34], [39.63, 2.56, 0.82, 7.11, 0.86, 1.67], [56.33, 3.06, 0.54, 7.34, 0.34, 1.8]], "hardest_pull_eV_per_Å": 4.6, "at_a_rise_of_Å": 1.25, "as_N_comes_clear": {"angle_from_the_normal_deg": 9, "kinetic_energy_of_its_sideways_motion_eV": 0.01, "kinetic_energy_of_the_slab_eV": 0.38, "largest_move_of_an_atom_of_the_slab_Å": 0.16}}, "least_energy_of_a_particle_that_could_give_the_kick": {"about": "By the kinematics of one elastic head-on collision, from the r²SCAN threshold. They hold only for one direct hit from behind the atom, as by an electron that has crossed a thin foil, and aren't thresholds for a plasma's ions.", "an_ion_eV": {"He": 11.4, "Ne": 8.14, "Ar": 10.2, "Kr": 16.0, "Xe": 22.6}, "an_electron_keV": 48.0}, "structure": {"about": "In Å, with atoms counted from 0.", "cell": [[8.183, 0.0, 0.0], [0.0, 8.183, 0.0], [0.0, 0.0, 20.1]], "symbols": ["V", "V", "V", "V", "V", "V", "V", "V", "N", "N", "N", "N", "N", "N", "N", "N", "V", "V", "V", "V", "V", "V", "V", "V", "N", "N", "N", "N", "N", "N", "N", "N", "V", "V", "V", "V", "V", "V", "V", "V", "N", "N", "N", "N", "N", "N", "N", "N", "V", "V", "V", "V", "V", "V", "V", "V", "N", "N", "N", "N", "N", "N", "N", "N"], "positions": [[2.046, 4.091, 2.0], [4.091, 6.137, 2.0], [2.046, 0.0, 2.0], [4.091, 2.046, 2.0], [6.137, 4.091, 2.0], [0.0, 6.137, 2.0], [6.137, 0.0, 2.0], [0.0, 2.046, 2.0], [4.091, 4.091, 2.0], [6.137, 6.137, 2.0], [4.091, 0.0, 2.0], [6.137, 2.046, 2.0], [0.0, 4.091, 2.0], [2.046, 6.137, 2.0], [0.0, 0.0, 2.0], [2.046, 2.046, 2.0], [4.091, 4.091, 4.046], [6.137, 6.137, 4.046], [4.091, 0.0, 4.046], [6.137, 2.046, 4.046], [0.0, 4.091, 4.046], [2.046, 6.137, 4.046], [0.0, 0.0, 4.046], [2.046, 2.046, 4.046], [6.137, 4.091, 4.046], [0.0, 6.137, 4.046], [6.137, 0.0, 4.046], [0.0, 2.046, 4.046], [2.046, 4.091, 4.046], [4.091, 6.137, 4.046], [2.046, 0.0, 4.046], [4.091, 2.046, 4.046], [6.127, 4.109, 6.306], [0.004, 6.121, 6.174], [6.135, 0.022, 6.169], [0.018, 2.017, 6.339], [2.071, 4.11, 6.301], [4.078, 6.115, 6.219], [2.057, -0.032, 6.174], [4.112, 2.025, 6.171], [0.006, 4.067, 6.185], [2.044, 6.121, 6.185], [0.006, -0.014, 6.206], [2.055, 2.034, 6.223], [4.101, 4.075, 6.193], [6.13, 6.153, 6.214], [4.094, -0.022, 6.186], [6.166, 2.067, 6.191], [-0.055, 4.057, 8.126], [2.054, 6.126, 8.167], [-0.015, 0.078, 8.132], [1.982, 2.067, 8.197], [4.115, 4.097, 8.132], [6.129, 6.055, 8.144], [4.08, -0.012, 8.18], [6.187, 2.105, 8.122], [2.031, 4.103, 8.369], [4.117, 6.113, 8.368], [2.013, -0.003, 8.357], [4.097, 2.065, 8.321], [6.134, 4.075, 8.434], [-0.037, 6.126, 8.312], [6.158, 0.011, 8.32], [-0.013, 2.07, 8.457]], "held_atoms": [0, 1, 2, 3, 4, 5, 6, 7, 8, 9, 10, 11, 12, 13, 14, 15, 16, 17, 18, 19, 20, 21, 22, 23, 24, 25, 26, 27, 28, 29, 30, 31], "kicked_atoms": [56], "direction_of_the_kick": [0, 0, 1], "moves_of_over_0.2_Å_by_the_end_of_the_trial_at_8.088_eV": {"N 56": [0.01, -0.14, 3.42]}}, "notes_on_the_results": {"doubts": ["r²SCAN gives this metal's slab magnetic moments, which the real one probably lacks."]}, "run_times": ["r²SCAN relaxation in VASP (64 atoms): 3,298 s on 32 vCPUs (Intel Xeon).", "single point in VASP (r²SCAN), 6 runs (63 to 64 atoms): 805 to 4,248 s each on 32 vCPUs (AMD EPYC, Intel Xeon).", "single points of a free atom or molecule in VASP, in several spin states (r²SCAN) (1 atoms): 18 s on 16 vCPUs (AMD EPYC).", "a leg of a r²SCAN trajectory in VASP, 9 runs (64 atoms): 1,218 to 5,784 s each on 32 vCPUs (AMD EPYC, Intel Xeon).", "single points in VASP (r²SCAN, r²SCAN+rVV10, PBEsol, RPBE), 2 runs (63 to 64 atoms): 852 to 1,254 s each on 32 vCPUs (AMD EPYC).", "single points of a free atom or molecule in VASP, in several spin states (r²SCAN, r²SCAN+rVV10, PBEsol, RPBE) (1 atoms): 28 s on 16 vCPUs (AMD EPYC).", "r²SCAN single point in VASP, with Bader's charges by critic2 (64 atoms): 1,191 s on 32 vCPUs (AMD EPYC)."]}